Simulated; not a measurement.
{"formula": "Tl3CrSn2Te6", "space_group": "C2/m", "property": "band gap", "method": {"name": "HSE06, without phonons or spin–orbit coupling", "program": "dft", "known_error": "In our tests HSE06 left no gap in two magnets that are measured to have one of about 1 eV or more."}, "notes": ["The calculation keeps the crystal's symmetry, so it could miss a gap that needs orbitals or charges to order, or atoms to pair.", "The remaining notes are on the crystal's structure and ground state.", "r²SCAN+rVV10 can give a metal moments that are too large, or that the real one lacks, and can choose the wrong order."], "caution": "The crystal's structure or ground state is in some doubt; see the notes after the results.", "values": {"band_gap_eV": 0.0}, "structure": {"cell": {"a": 7.455, "b": 12.826, "c": 8.157, "beta": 107.51}, "sites": [["Tl", "2a", 0, 0, 0], ["Tl", "4g", 0, 0.3211, 0], ["Cr", "2d", 0, 0.5, 0.5], ["Sn", "4h", 0, 0.1648, 0.5], ["Te", "4i", 0.2658, 0, 0.7133], ["Te", "8j", 0.2201, 0.3472, 0.7041]], "relaxed_in": "r²SCAN+rVV10", "starting_structure": "a calculated one from the Alexandria database"}, "ground_state": {"method": "r²SCAN+rVV10", "program": "dft", "energy_above_hull_meV_per_atom": 18, "band_gap_eV": 0.0, "band_gap_with_spin_orbit_eV": 0.0, "magnetic_order": "antiferromagnetic", "kind_of_order_is_decided_in_this_method": false}, "notes_on_the_results": {"notes": ["The remaining notes are on the crystal's structure and ground state.", "The magnetic order is undecided, since the lowest states are too close to rank with confidence."]}, "run_times": {"this_property": ["HSE06 single point with band energies, 2 runs (48 atoms, 9 k-points, bands at 3 k-points, spin-polarised): 3.9 to 4.3 min each on 32 vCPUs (Intel Xeon).", "PBEsol+U single point, 6 runs (48 atoms, 4 k-points, spin-polarised): 34 to 62 s each on 4 vCPUs (Intel Xeon), summing to 4.5 min.", "PBEsol+U search for the lowest filling of the orbitals (48 atoms, 4 k-points, spin-polarised, light settings): 75 s on 4 vCPUs (Intel Xeon).", "Together these used 4.7 vCPU-hours."]}}